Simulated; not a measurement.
{"formula": "Be2PH", "space_group": "Pm", "property": "spin–orbit splittings at the band edges", "method": {"name": "r²SCAN with spin–orbit coupling", "program": "dft", "known_error": "In our tests on 11 semiconductors with no atom heavier than tellurium, r²SCAN's split-off energies were typically 5% under the measured ones (in Carrier and Wei, arXiv:cond-mat/0403409), while its gaps are usually too narrow, and its spin splittings have had only one test against measurement (Sakano et al., arXiv:1205.3005)."}, "notes": ["The bands, and so the gap, were made self-consistent with spin–orbit coupling, with no atom moved.", "Coordinates of k are in the reciprocal axes of the conventional cell.", "The remaining notes are on the crystal's structure and ground state.", "The gap in r²SCAN is typically 20 to 30% too narrow, by our tests."], "values": {"r²SCAN_gap_without_the_coupling_eV": 2.65, "r²SCAN_gap_with_the_coupling_eV": 2.64, "valence_top_at": "near k = (0, 0.03, 0)", "conduction_bottom_at": "Γ", "valence_spin_splitting_meV": 25, "conduction_spin_splitting_meV": 0, "conduction_spin_splitting_coefficient_α_eV_Å": "under 0.05"}, "structure": {"cell": {"a": 4.626, "b": 3.516, "c": 5.8, "beta": 110.17}, "sites": [["Be", "1a", 0, 0, 0], ["Be", "1a", 0.4352, 0, 0.7766], ["Be", "1b", 0.0713, 0.5, 0.3125], ["Be", "1b", 0.6108, 0.5, 0.3109], ["P", "1a", 0.3729, 0, 0.386], ["P", "1b", 0.6948, 0.5, 0.9682], ["H", "1a", 0.1427, 0, 0.8172], ["H", "1b", 0.9172, 0.5, 0.4914]], "relaxed_in": "r²SCAN", "starting_structure": "a calculated one from the Open Quantum Materials Database"}, "ground_state": {"method": "r²SCAN", "program": "dft", "energy_above_hull_meV_per_atom": 11, "magnetic_order": "none"}, "notes_on_the_results": {"notes": ["Without the coupling, neither edge is a threefold level that lies clear of the other bands, so no split-off energy is given.", "Spins at the valence edge: the band's two branches lie 25 meV apart. The edge lies 0.062 Å⁻¹ from Γ, where time reversal makes them meet, and 33 meV higher than the band there. That is more than the splitting, so the edge has been moved by something else, and no linear coefficient describes it. Close to Γ the band's branches part by 2αk, with α of 0.56 eV Å along [0 1 0] and next to nothing across it, which doesn't count as the edge's.", "Spins at the conduction edge: the band's two branches lie within 1 meV of each other. Near Γ they have no splitting that is linear in k, or one with a coefficient under 0.05 eV Å. The fit gives about 0.006, which is too small to be resolved here."]}, "run_times": {"this_property": ["r²SCAN+SOC single point with band energies (8 atoms, 100 k-points, with a search for the band edges over many further k-points): 5 s on 16 vCPUs (AMD EPYC)."]}}